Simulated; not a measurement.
{"film": "amorphous InGaZnO₄ of low density (5.24 g/cm³)", "defect": "an oxygen vacancy", "method": "Plane-wave PAW DFT in VASP 6.6.1, with the potentials In_d, Ga_d_GW, Zn, O and H, at 450 eV, in a periodic amorphous cell of about 72 metal atoms, made self-consistent at the one k-point (¼, ¼, ¼). Each run begins with a rough one in PBEsol, which in a charged cell gives a BRMIX warning, as it starts from neutral atoms. Every run is a single point at a structure that r²SCAN relaxed in our DFT code, in a cell that a learned potential had quenched. A defect's structure is a minimum from a search about one site. It needn't be the lowest there, nor its charge the stable one. The cell has one defect for about 100 O, and a uniform background cancels any charge. Its O are matched to the perfect film's by the least movement, which also names any vacant site, and a distance from the defect is from the nearest of that site and its H. r²SCAN and LAK are meta-GGAs, and HSE06 is a screened hybrid. A shift is a core electron's binding energy, as XPS sees it, less its element's mean in the perfect cell. An initial-state shift has no hole, and is that of the depth of r²SCAN's 1s level, for the metals too. A shift with the hole comes from the cost in total energy of taking an electron from one atom's O 1s, In 3d, Ga 2p or Zn 2p shell and out of the cell, while the valence electrons relax, without spin, and the atoms and the other core electrons are held. That cost less the 1s level's depth is set against its mean over eight O, or two atoms of that metal, drawn at random from the perfect cell, and the difference is added to the initial-state shift. A defect's cell is aligned with the perfect one on the levels of the half of the atoms that lie furthest from the defect. The atoms described are any hydroxyl's O, the nearest metal to any H on metal and, where electrons are trapped, the nearby metal or pair of metals whose spheres gain most s electrons in r²SCAN. Beside an H, those must also match the metals that hold the electrons in our DFT code. If that leaves no O or no metal, the most changed one is added, which is that within 4 Å whose 1s level the defect moves most, up or down. In, Ga and Zn count as bonded to O within 2.65, 2.35 and 2.5 Å, and to H within 2.45, 2.2 and 2.25, and H to O within 1.3.", "film's_making": "The film is modelled by 8 cubic, periodic and stoichiometric cells of 168 atoms, with no surface and no hydrogen of their own. A learned potential cooled each from a melt, at 10 K/ps from 1,900 to 700 K, in a swollen box that it then released, which left it less dense, with wider voids. r²SCAN relaxed the cells to zero pressure, though a cube keeps a shear stress of about 1 GPa, and aged them: it put a vacancy (neutral, and +2) or a proton at each O, or a hydride beside each metal atom, relaxed, undid that and relaxed again, and kept any form that was over 0.04 eV lower with no O–O or metal–metal bond. A wider search can still find lower ones. A sputtered or ALD film isn't made so, and its structure may differ.", "known_errors": "An initial-state shift can have the wrong sign beside a defect: in our first 450 or so defects, r²SCAN's hole added 0.4 to 1.0 eV at a hydroxyl, and took 0.3 to 1.0 eV from a metal with trapped electrons, 0.2 ± 0.1 from a hydride's metal and 0.1 ± 0.2 from an O beside a vacancy. Beside a charged defect that was alone, with no free carriers, the shifts would be roughly 0.2 eV higher for each positive charge and lower for each negative one, which can be 100% of them, and that isn't added. The few drawn atoms leave the zero of the shifts with a hole unsure by about 0.04 eV, or 8% of a shift of 0.5 eV. In five defects' cells, a cutoff of 600 eV or four k-points moved r²SCAN's shifts by at most 0.01 eV, or 2% of their mean size. Between gases, such shifts were within about 5% of those of PySCF with all electrons, though each metal had only two or three gases. No larger cell was tried, and no second code has repeated a film.", "lab_check": "Against hydroxyls' measured O 1s shifts in eight crystalline hydroxides and oxyhydroxides, r²SCAN's were 14% (0.16 eV) off on average, mostly too small, which passes our bar of 25%. LAK's and HSE06's were 12% off. In amorphous InGaZnO₄, ZnGa₂O₄ and ZnAl₂O₄, seven separations of O 1s from a metal's line, less the same in that metal's own oxide, were 92% (0.23 eV) off in r²SCAN, which misses that bar, though the sources themselves scatter by 0.1 to 0.3 eV. The shifts of metal–metal bonds in GaSe and InSe had the right sign and were 33% too small, but are too few for a test. No shift at a vacancy or a hydride was checked.", "series": "XPS shifts: oxygen vacancies in amorphous InGaZnO₄ of low density (5.24 g/cm³)", "cell": {"name": "cell 2, site 117", "atoms_with_no_defect": "In24 Ga24 Zn24 O96", "side_Å": 13.11, "film's_density_g/cm³": 5.24}, "charge": "+2", "metals_about_the_vacant_site_in_the_perfect_film": "In2Zn2", "atoms_within_4_Å_of_the_defect_or_described_below,_by_their_numbers_in_this_cell,_xyz_in_Å": "the vacant site: 0.00 0.00 0.00; In 4: -0.36 -1.37 1.48; Zn 54: -1.02 -0.76 -1.75; Zn 65: 2.03 -0.65 -0.86; O 104: -1.17 -2.00 -0.35; O 156: 1.77 -1.44 0.80; O 74: 1.18 0.01 -2.44; O 72: -1.78 0.95 2.14; O 128: -1.32 0.97 -2.50; O 147: 0.56 -0.47 3.11; Ga 27: 0.36 1.66 -2.93; O 106: -0.93 3.28 0.57; O 116: 1.83 2.85 0.73; O 135: 0.25 -3.45 1.50; Ga 47: 2.30 -1.12 2.81; O 85: -2.06 -1.96 2.56; Ga 40: -2.47 2.59 1.42; O 134: 3.90 0.11 -0.73", "about_this_form": ["The film doesn't go back once this defect is undone, so its changes include a lasting rearrangement."], "atoms": [{"line": "O 1s of atom 74", "is": "the most changed O within 4 Å", "neighbours_(and_how_many_O_each_metal_has)": "Ga at 1.91 Å (4 O), Zn at 1.92 Å (4 O), Ga at 1.94 Å (4 O), Zn at 2.43 Å (4 O)", "from_the_defect_Å": 2.71, "in_the_perfect_film": "Ga at 1.87 Å (4 O), Ga at 1.89 Å (4 O), Zn at 1.96 Å (4 O)", "moved_from_there_Å": 0.24, "initial-state_shift_in_r²SCAN_eV": 0.82, "of_which_the_change_from_the_perfect_film_eV": 0.7, "shift_with_the_hole_eV": {"r²SCAN": 0.81, "LAK": 0.8, "HSE06": 0.84}}, {"line": "Zn 2p of atom 65", "is": "the most changed metal within 4 Å", "neighbours": "O at 1.85, 1.92, 2.02 and 2.19 Å; nearest metal Zn at 2.76 Å", "from_the_defect_Å": 2.3, "in_the_perfect_film": "O at 1.94, 1.96, 2.00 and 2.03 Å; nearest metal Zn at 2.87 Å", "moved_from_there_Å": 0.34, "initial-state_shift_in_r²SCAN_eV": 0.91, "of_which_the_change_from_the_perfect_film_eV": 0.76, "shift_with_the_hole_eV": {"r²SCAN": 0.82, "LAK": 0.8, "HSE06": 0.86}}], "other_atoms_within_4_Å": {"columns": "the atom (and its neighbours), its distance from the defect in Å, its initial-state shift in r²SCAN, and the change in that from the perfect film, in eV", "rows": ["In 4 (5 O, was 6 O) 2.05 0.02 0.60", "Zn 54 (4 O) 2.16 0.48 0.54", "O 104 (In2Zn, was In3Zn) 2.35 0.51 0.67", "O 156 (In2GaZn) 2.41 0.33 0.46", "O 72 (InGaZn, was In2GaZn) 2.94 -0.28 -0.37", "O 128 (Ga2Zn) 2.99 -0.30 0.32", "O 147 (In2Ga, was InGaZn) 3.19 0.01 0.42", "Ga 27 (4 O) 3.39 0.37 0.20", "O 106 (InGa2) 3.46 0.03 0.01", "O 116 (InGaZn) 3.47 -0.13 -0.08", "O 135 (In4) 3.77 -0.42 -0.12", "Ga 47 (5 O) 3.79 0.32 0.43", "O 85 (In2Zn2) 3.83 0.00 0.29", "Ga 40 (4 O) 3.85 -0.09 -0.14", "O 134 (Ga2Zn2) 3.97 0.89 0.19"]}, "initial-state_shifts_in_r²SCAN_of_the_cell's_95_O": {"mean_change_from_the_perfect_film_of_the_11_within_4_Å_eV": 0.23, "greatest_eV": {"here": 1.05, "at_the_same_sites_in_the_perfect_film": 0.97}, "number_over_+0.8_eV": {"here": 5, "at_the_same_sites_in_the_perfect_film": 1}}, "rough_addition_to_the_shifts_beside_the_defect_if_it_were_alone,_with_no_background_or_free_carriers,_as_a_point_charge_in_the_film's_calculated_static_permittivity_eV": 0.51, "mean_seconds_for_one_hole_on_16_vCPUs,_with_the_last_two_starting_from_r²SCAN's_orbitals": {"the start in PBEsol": 281, "r²SCAN": 402, "LAK": 530, "HSE06": 2594}, "run_times": ["r²SCAN ground state, with core levels and field gradients, in VASP, 2 runs (167 to 168 atoms): 783 to 1,088 s each on 16 vCPUs (AMD EPYC).", "single points with a core hole in r²SCAN, then LAK, then HSE06, in VASP, 2 runs (167 atoms): 3,496 to 4,121 s each on 16 vCPUs (AMD EPYC, Intel Xeon).", "LAK ground state, with core levels and field gradients, in VASP (167 atoms): 986 s on 16 vCPUs (Intel Xeon).", "HSE06 ground state, with core levels and field gradients, in VASP (167 atoms): 2,589 s on 16 vCPUs (AMD EPYC)."]}